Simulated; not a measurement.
{"material": "Cd on BP(110)", "family": "semiconductors under one contact", "design": {"semiconductor": "BP", "face": "(110)", "contact": "Cd"}, "name": "Cd on BP(110)", "semiconductor": "BP", "semiconductor_face": "(110)", "contact": "Cd", "contact_structure": "hcp", "contact_space_group": "P6_3/mmc", "spin": "none, so any magnetic order is left out", "terminating_element": null, "segregated_element": null, "method": "Periodic cells of alternating semiconductor and contact, each with two interfaces and its own orientation of the contact, which takes the strain. The learned potential PET-MAD chose each cell's endings and arrangement. Our DFT code then relaxed all but the semiconductor's middle in r²SCAN (PAW, 480 eV). A barrier joins r²SCAN's Fermi level to the bulk's HSE06 band edges through the electrostatic potential in that middle, with spin–orbit coupling in the valence edge. It and the interface energy are means of the cell's two interfaces. The interface energy is against the bulk semiconductor and the strained contact, whose strain energy is the learned potential's, at the chemical potentials given, which are in the middle of any range that is left free, and against the pure element for any added atoms. That with no reservoir has each cell at the potentials that favour it least, of those that the two crystals allow. A relaxation has settled once its forces are under 0.12 eV/Å and the next step promises under 0.03 eV, or once they are under 0.35 eV/Å and two steps have gained under 0.03 eV.", "check_against_measurements": {"summary": "The calculated electron barriers were compared with 84 published values, for cleanly laid metals and a few silicides on 16 semiconductors, and their difference between two semiconductors under one contact was 0.42 eV off (root mean square), or 0.38 eV without two partly finished cases. Diamond, SiC, GaN and ZnO were then set aside, as their barriers had been 0.6 to 1.2 eV off in separate checks of changing the contact, and on the other eleven it was 0.30 eV off, against 0.58 eV for predicting none, with barriers that were 0.16 eV too low on average, and nearly 0.4 eV on ZnS, ZnTe and CdTe. The difference between two contacts on one III–V crystal was worse than predicting none, and so was that between two nitrides or other such compounds on Si or Ge. On Ge, counting a later comparison, six of the seven contacts that were calculated under 0.35 eV measure 0.49 to 0.60. The ordered alloys, InAs, GaSb, AlSb, AlP, BP, BAs, BeTe, CdSe, the polar faces of CdS, compound contacts on any of these but Si and Ge, hole barriers, interface energies and the effect of changing the face are unchecked.", "properties": {"electron barrier": {"bar": "missed, with an error in a change of 0.42 eV, against a bar of 0.40 and 1.50 for predicting no change, once two partly finished cases are counted", "least_change_taken_as_resolved": "0.45 eV"}}, "failed": {"a barrier's change between two contacts on one III–V crystal": "an error in a change of 0.22 eV, against a bar of 0.40 and 0.17 for predicting no change", "a barrier's change between two nitrides or other such compounds on Si or Ge": "an error in a change of 0.36 eV, against a bar of 0.40 and 0.26 for predicting no change"}}, "notes": ["every interface is clean and at 0 K; the search lets the outer 3 to 4 Å of each crystal mix, which for a reactive metal can take up most or all of the contact, as that may be only 11 Å thick", "the search is short and can miss the lowest arrangement, and the barriers have no image lowering or band bending", "the k-mesh is shifted to leave out the zone's centre, so states at a band's very edge aren't sampled; a negative barrier means that the Fermi level lies in the band, and its size is rough", "VASP supplied the band edges' small steps from the k-mesh to the true extrema, and the spin–orbit shift"], "caution": "Some of these results are doubtful; see the notes after them.", "electron_barrier_eV": 1.3, "hole_barrier_eV": 0.65, "hse06_band_gap_eV": 1.95, "interface_energy_J_per_m2": 1.52, "interface_energy_with_no_reservoir_J_per_m2": 1.52, "values_are": "means over the cells", "cells_without_a_result": 0, "barrier_standard_error_eV": 0.1, "barrier_standard_error_is": "from the 0.14 eV by which such a contact's cells usually scatter", "chemical_potentials_against_the_elements_eV": {"B": -0.48, "P": -0.48, "Cd": 0.0}, "cells": [{"contact_face": "(0001)", "contact_strains_percent": [2.3, -6.8], "area_angstrom2": 72.6, "formula": "B70Cd50P70", "electron_barrier_eV": 1.26, "hole_barrier_eV": 0.69, "interface_energy_J_per_m2": 1.52, "k_mesh": [6, 2, 1], "largest_force_eV_per_angstrom": 0.038, "relaxation_settled": true, "thickest_mixed_layer_angstrom": 0.0, "contact_atoms": 50, "contact_atoms_over_3.6_angstrom_from_the_semiconductors": 39, "structure_from_the_learned_potential": {"lattice_angstrom": [[3.205, 4.532, 0.0], [-9.614, 9.064, 0.0], [3.627, -3.926, 38.393]], "species": ["Cd", "Cd", "Cd", "Cd", "Cd", "Cd", "Cd", "Cd", "Cd", "Cd", "Cd", "Cd", "Cd", "Cd", "Cd", "P", "P", "P", "P", "P", "B", "B", "B", "B", "B", "P", "P", "P", "P", "P", "B", "B", "B", "B", "B", "B", "P", "B", "P", "B", "P", "B", "P", "B", "P", "B", "P", "B", "P", "B", "P", "B", "P", "B", "P", "B", "P", "B", "P", "B", "P", "B", "P", "B", "P", "B", "P", "B", "P", "B", "P", "B", "P", "B", "P", "B", "P", "B", "P", "B", "P", "B", "P", "B", "P", "B", "P", "B", "P", "B", "P", "B", "P", "B", "P", "B", "P", "B", "P", "B", "P", "B", "P", "B", "P", "B", "P", "B", "P", "B", "P", "B", "P", "B", "P", "B", "B", "B", "P", "B", "P", "P", "B", "P", "P", "P", "P", "P", "P", "B", "P", "B", "B", "B", "B", "B", "B", "B", "B", "B", "P", "P", "P", "P", "P", "B", "B", "B", "B", "B", "P", "P", "P", "P", "P", "Cd", "Cd", "Cd", "Cd", "Cd", "Cd", "Cd", "Cd", "Cd", "Cd", "Cd", "Cd", "Cd", "Cd", "Cd", "Cd", "Cd", "Cd", "Cd", "Cd", "Cd", "Cd", "Cd", "Cd", "Cd", "Cd", "Cd", "Cd", "Cd", "Cd", "Cd", "Cd", "Cd", "Cd", "Cd"], "cartesian_positions_angstrom": [[0.008, 4.491, -13.349], [-6.713, 13.135, -13.27], [-2.879, 4.934, -13.367], [-5.774, 5.435, -13.251], [-7.023, 8.149, -13.181], [-5.474, 10.466, -12.994], [-4.174, 7.684, -12.698], [-1.335, 7.262, -12.63], [-8.395, 10.95, -12.777], [-1.686, 2.341, -12.517], [-0.591, 5.398, -10.469], [-3.893, 5.391, -10.502], [-3.839, 9.925, -10.467], [-6.926, 9.924, -10.436], [-0.425, 0.866, -10.41], [-3.184, 3.418, -8.869], [0.019, 3.42, -8.862], [-3.189, 7.934, -8.858], [-6.393, 12.462, -8.851], [-6.4, 7.934, -8.854], [-1.574, 6.863, -8.769], [1.618, 2.32, -8.773], [-4.79, 11.376, -8.774], [-4.79, 6.853, -8.778], [-1.576, 2.336, -8.769], [1.61, 5.672, -7.238], [-8.009, 10.201, -7.232], [-1.592, 5.674, -7.237], [-4.8, 5.667, -7.24], [-4.804, 10.193, -7.235], [-3.191, 4.541, -7.218], [-3.195, 9.066, -7.216], [0.011, 4.542, -7.214], [-6.406, 9.065, -7.211], [0.008, 0.003, -7.209], [-4.804, 11.327, -5.612], [-6.408, 7.934, -5.614], [-1.598, 6.803, -5.61], [-3.199, 3.407, -5.618], [-4.804, 6.799, -5.613], [-3.202, 7.936, -5.616], [1.607, 2.269, -5.608], [-6.403, 12.467, -5.614], [-1.598, 2.271, -5.611], [0.006, 3.407, -5.616], [-6.409, 9.064, -4.006], [-4.807, 10.197, -4.006], [-3.205, 4.532, -4.006], [-1.602, 5.665, -4.006], [-3.205, 9.064, -4.006], [-4.807, 5.665, -4.006], [0.0, 0.0, -4.006], [-8.012, 10.197, -4.006], [0.0, 4.532, -4.006], [1.602, 5.665, -4.006], [-4.807, 11.33, -2.403], [-6.409, 7.931, -2.403], [-1.602, 6.798, -2.403], [-3.205, 3.399, -2.403], [-4.807, 6.798, -2.403], [-3.205, 7.931, -2.403], [1.602, 2.266, -2.403], [-6.409, 12.463, -2.403], [-1.602, 2.266, -2.403], [0.0, 3.399, -2.403], [-6.409, 9.064, -0.801], [-4.807, 10.197, -0.801], [-3.205, 4.532, -0.801], [-1.602, 5.665, -0.801], [-3.205, 9.064, -0.801], [-4.807, 5.665, -0.801], [0.0, 0.0, -0.801], [-8.012, 10.197, -0.801], [0.0, 4.532, -0.801], [1.602, 5.665, -0.801], [-4.807, 11.33, 0.801], [-6.409, 7.931, 0.801], [-1.602, 6.798, 0.801], [-3.205, 3.399, 0.801], [-4.807, 6.798, 0.801], [-3.205, 7.931, 0.801], [1.602, 2.266, 0.801], [-6.409, 12.463, 0.801], [-1.602, 2.266, 0.801], [0.0, 3.399, 0.801], [-6.409, 9.064, 2.403], [-4.807, 10.197, 2.403], [-3.205, 4.532, 2.403], [-1.602, 5.665, 2.403], [-3.205, 9.064, 2.403], [-4.807, 5.665, 2.403], [0.0, 0.0, 2.403], [-8.012, 10.197, 2.403], [0.0, 4.532, 2.403], [1.602, 5.665, 2.403], [-4.807, 11.33, 4.006], [-6.409, 7.931, 4.006], [-1.602, 6.798, 4.006], [-3.205, 3.399, 4.006], [-4.807, 6.798, 4.006], [-3.205, 7.931, 4.006], [1.602, 2.266, 4.006], [-6.409, 12.463, 4.006], [-1.602, 2.266, 4.006], [0.0, 3.399, 4.006], [-6.409, 9.064, 5.613], [-4.808, 10.201, 5.615], [-3.206, 4.528, 5.612], [-1.605, 5.663, 5.608], [-3.206, 9.066, 5.611], [-4.806, 5.664, 5.611], [0.0, -0.004, 5.614], [-8.012, 10.197, 5.612], [-0.003, 4.53, 5.612], [1.601, 5.662, 5.609], [-1.61, 6.791, 7.211], [-1.606, 2.26, 7.216], [-4.808, 6.798, 7.213], [-3.212, 3.39, 7.216], [-4.809, 11.33, 7.22], [-3.206, 7.93, 7.218], [-0.004, 3.396, 7.218], [1.599, 2.263, 7.216], [-6.41, 7.93, 7.223], [-6.413, 12.461, 7.225], [-4.816, 5.662, 8.819], [-8.012, 10.198, 8.828], [-1.614, 5.662, 8.821], [-4.807, 10.202, 8.832], [-3.216, 4.524, 8.817], [1.593, 5.659, 8.826], [-3.213, 9.059, 8.825], [-0.011, 4.526, 8.823], [3.202, 4.533, 8.828], [-6.408, 9.064, 8.829], [-4.814, 6.799, 10.415], [1.603, 2.267, 10.425], [-4.809, 11.337, 10.433], [-1.612, 6.792, 10.422], [-1.608, 2.259, 10.424], [-0.008, 3.39, 10.444], [-3.215, 3.388, 10.44], [-6.415, 12.464, 10.456], [-3.214, 7.929, 10.449], [-6.413, 7.933, 10.456], [0.004, 0.054, 11.991], [-6.397, 9.13, 11.98], [-0.006, 4.575, 11.977], [-3.204, 9.12, 11.983], [-3.213, 4.576, 11.971], [-4.81, 5.668, 12.064], [1.591, 5.657, 12.069], [-1.612, 5.655, 12.068], [-4.806, 10.216, 12.083], [-8.011, 10.198, 12.066], [-2.034, 7.663, 13.635], [-5.238, 7.676, 13.645], [-2.164, 3.125, 13.643], [0.925, 3.112, 13.668], [-5.448, 12.199, 13.723], [-6.296, 9.344, 15.753], [-3.41, 8.955, 15.818], [0.904, 5.663, 16.689], [-3.682, 3.929, 16.032], [-9.142, 9.78, 15.888], [-0.743, 3.453, 16.156], [-1.986, 6.102, 16.564], [-7.436, 11.999, 16.444], [-4.885, 6.548, 16.635], [-4.577, 11.515, 16.718], [-4.874, 8.562, 18.839], [-6.389, 6.187, 19.659], [-6.101, 11.225, 19.54], [-7.767, 9.027, 18.949], [2.244, 4.987, 19.653], [-0.63, 5.357, 19.757], [0.631, 2.715, 19.045], [-2.263, 3.149, 18.972], [-1.969, 8.108, 18.844], [-3.501, 5.761, 19.659], [-3.212, 7.896, 21.84], [-4.77, 5.608, 22.651], [-4.454, 10.537, 22.662], [-6.09, 8.288, 21.847], [-5.756, 13.157, 22.085], [0.972, 4.537, 22.547], [-7.378, 10.915, 22.55], [-0.691, 2.329, 22.328], [-0.346, 7.431, 21.975], [-1.888, 5.11, 22.662]]}, "structure_relaxed_in_r2scan": {"lattice_angstrom": [[3.205, 4.532, 0.0], [-9.614, 9.064, 0.0], [3.434, -3.867, 39.171]], "species": ["Cd", "Cd", "Cd", "Cd", "Cd", "Cd", "Cd", "Cd", "Cd", "Cd", "Cd", "Cd", "Cd", "Cd", "Cd", "P", "P", "P", "P", "P", "B", "B", "B", "B", "B", "P", "P", "P", "P", "P", "B", "B", "B", "B", "B", "B", "P", "B", "P", "B", "P", "B", "P", "B", "P", "B", "P", "B", "P", "B", "P", "B", "P", "B", "P", "B", "P", "B", "P", "B", "P", "B", "P", "B", "P", "B", "P", "B", "P", "B", "P", "B", "P", "B", "P", "B", "P", "B", "P", "B", "P", "B", "P", "B", "P", "B", "P", "B", "P", "B", "P", "B", "P", "B", "P", "B", "P", "B", "P", "B", "P", "B", "P", "B", "P", "B", "P", "B", "P", "B", "P", "B", "P", "B", "P", "B", "B", "B", "P", "B", "P", "P", "B", "P", "P", "P", "P", "P", "P", "B", "P", "B", "B", "B", "B", "B", "B", "B", "B", "B", "P", "P", "P", "P", "P", "B", "B", "B", "B", "B", "P", "P", "P", "P", "P", "Cd", "Cd", "Cd", "Cd", "Cd", "Cd", "Cd", "Cd", "Cd", "Cd", "Cd", "Cd", "Cd", "Cd", "Cd", "Cd", "Cd", "Cd", "Cd", "Cd", "Cd", "Cd", "Cd", "Cd", "Cd", "Cd", "Cd", "Cd", "Cd", "Cd", "Cd", "Cd", "Cd", "Cd", "Cd"], "cartesian_positions_angstrom": [[0.002, 4.435, -13.439], [-6.686, 13.164, -13.406], [-2.891, 4.79, -13.419], [-5.781, 5.284, -13.323], [-6.994, 8.175, -13.404], [-5.405, 10.475, -12.888], [-4.227, 7.576, -12.681], [-1.369, 7.131, -12.465], [-8.322, 10.957, -12.645], [-1.66, 2.231, -12.55], [-0.3, 5.423, -10.404], [-3.668, 5.45, -10.475], [-3.696, 9.951, -10.437], [-6.814, 9.921, -10.387], [-0.328, 0.85, -10.397], [-3.212, 3.43, -8.835], [-0.012, 3.406, -8.83], [-3.213, 7.936, -8.826], [-6.423, 12.454, -8.826], [-6.422, 7.923, -8.822], [-1.598, 6.872, -8.775], [1.589, 2.316, -8.761], [-4.816, 11.37, -8.763], [-4.809, 6.848, -8.771], [-1.614, 2.332, -8.777], [1.591, 5.665, -7.225], [-8.024, 10.188, -7.215], [-1.607, 5.669, -7.227], [-4.815, 5.662, -7.221], [-4.819, 10.188, -7.214], [-3.203, 4.551, -7.193], [-3.206, 9.074, -7.19], [-0.003, 4.542, -7.193], [-6.413, 9.065, -7.187], [-0.006, 0.003, -7.192], [-4.812, 11.333, -5.607], [-6.413, 7.931, -5.606], [-1.604, 6.806, -5.612], [-3.205, 3.404, -5.611], [-4.81, 6.803, -5.609], [-3.207, 7.932, -5.61], [1.597, 2.269, -5.608], [-6.414, 12.464, -5.608], [-1.607, 2.271, -5.611], [-0.003, 3.401, -5.61], [-6.409, 9.064, -4.006], [-4.807, 10.197, -4.006], [-3.205, 4.532, -4.006], [-1.602, 5.665, -4.006], [-3.205, 9.064, -4.006], [-4.807, 5.665, -4.006], [0.0, 0.0, -4.006], [-8.012, 10.197, -4.006], [0.0, 4.532, -4.006], [1.602, 5.665, -4.006], [-4.807, 11.33, -2.403], [-6.409, 7.931, -2.403], [-1.602, 6.798, -2.403], [-3.205, 3.399, -2.403], [-4.807, 6.798, -2.403], [-3.205, 7.931, -2.403], [1.602, 2.266, -2.403], [-6.409, 12.463, -2.403], [-1.602, 2.266, -2.403], [0.0, 3.399, -2.403], [-6.409, 9.064, -0.801], [-4.807, 10.197, -0.801], [-3.205, 4.532, -0.801], [-1.602, 5.665, -0.801], [-3.205, 9.064, -0.801], [-4.807, 5.665, -0.801], [0.0, 0.0, -0.801], [-8.012, 10.197, -0.801], [0.0, 4.532, -0.801], [1.602, 5.665, -0.801], [-4.807, 11.33, 0.801], [-6.409, 7.931, 0.801], [-1.602, 6.798, 0.801], [-3.205, 3.399, 0.801], [-4.807, 6.798, 0.801], [-3.205, 7.931, 0.801], [1.602, 2.266, 0.801], [-6.409, 12.463, 0.801], [-1.602, 2.266, 0.801], [0.0, 3.399, 0.801], [-6.409, 9.064, 2.403], [-4.807, 10.197, 2.403], [-3.205, 4.532, 2.403], [-1.602, 5.665, 2.403], [-3.205, 9.064, 2.403], [-4.807, 5.665, 2.403], [0.0, 0.0, 2.403], [-8.012, 10.197, 2.403], [0.0, 4.532, 2.403], [1.602, 5.665, 2.403], [-4.807, 11.33, 4.006], [-6.409, 7.931, 4.006], [-1.602, 6.798, 4.006], [-3.205, 3.399, 4.006], [-4.807, 6.798, 4.006], [-3.205, 7.931, 4.006], [1.602, 2.266, 4.006], [-6.409, 12.463, 4.006], [-1.602, 2.266, 4.006], [0.0, 3.399, 4.006], [-6.408, 9.065, 5.608], [-4.804, 10.198, 5.605], [-3.205, 4.532, 5.606], [-1.602, 5.666, 5.607], [-3.203, 9.064, 5.608], [-4.806, 5.668, 5.606], [-0.0, 0.0, 5.607], [-8.011, 10.198, 5.606], [-0.001, 4.532, 5.606], [1.602, 5.666, 5.606], [-1.602, 6.797, 7.205], [-1.602, 2.264, 7.205], [-4.808, 6.799, 7.204], [-3.204, 3.399, 7.21], [-4.806, 11.33, 7.203], [-3.204, 7.931, 7.212], [-0.0, 3.398, 7.209], [1.603, 2.266, 7.203], [-6.409, 7.933, 7.212], [-6.408, 12.463, 7.211], [-4.807, 5.67, 8.806], [-8.009, 10.2, 8.807], [-1.604, 5.664, 8.809], [-4.804, 10.205, 8.808], [-3.208, 4.534, 8.81], [1.601, 5.663, 8.81], [-3.205, 9.072, 8.812], [-0.002, 4.532, 8.809], [3.206, 4.538, 8.81], [-6.407, 9.074, 8.814], [-4.803, 6.81, 10.386], [1.61, 2.275, 10.388], [-4.798, 11.349, 10.387], [-1.603, 6.799, 10.392], [-1.599, 2.267, 10.39], [-0.004, 3.389, 10.417], [-3.211, 3.388, 10.416], [-6.41, 12.46, 10.42], [-3.21, 7.932, 10.421], [-6.408, 7.937, 10.424], [0.01, 0.056, 11.966], [-6.397, 9.13, 11.983], [0.0, 4.569, 11.963], [-3.207, 9.124, 11.98], [-3.212, 4.576, 11.96], [-4.81, 5.67, 12.013], [1.598, 5.657, 12.031], [-1.607, 5.65, 12.028], [-4.807, 10.223, 12.018], [-8.008, 10.208, 12.025], [-1.89, 7.666, 13.569], [-5.08, 7.663, 13.571], [-2.018, 3.142, 13.6], [1.066, 3.146, 13.641], [-5.258, 12.212, 13.627], [-6.257, 9.331, 15.552], [-3.3, 9.001, 15.681], [0.957, 5.728, 16.592], [-3.562, 4.036, 15.961], [-9.144, 9.718, 15.676], [-0.67, 3.494, 16.189], [-1.918, 6.267, 16.556], [-7.439, 11.93, 16.46], [-4.851, 6.681, 16.529], [-4.557, 11.52, 16.51], [-4.78, 8.704, 19.731], [-6.387, 6.427, 19.118], [-6.075, 11.423, 19.095], [-7.674, 9.173, 19.805], [2.25, 5.044, 19.906], [-0.666, 5.424, 19.839], [0.637, 2.766, 19.104], [-2.263, 3.162, 19.198], [-1.883, 8.222, 19.775], [-3.493, 5.937, 19.149], [-3.334, 7.657, 22.367], [-4.945, 5.428, 23.175], [-4.638, 10.338, 23.23], [-6.222, 8.037, 22.331], [-5.922, 12.946, 22.383], [0.805, 4.376, 22.566], [-7.532, 10.706, 23.205], [-0.804, 2.132, 23.265], [-0.418, 7.22, 22.57], [-2.026, 4.967, 23.09]]}}, {"contact_face": "(0001)", "contact_strains_percent": [2.3, -6.8], "area_angstrom2": 72.6, "formula": "B60Cd51P60", "electron_barrier_eV": 1.34, "hole_barrier_eV": 0.6, "interface_energy_J_per_m2": 1.52, "k_mesh": [4, 4, 1], "largest_force_eV_per_angstrom": 0.079, "relaxation_settled": true, "thickest_mixed_layer_angstrom": 0.0, "contact_atoms": 51, "contact_atoms_over_3.6_angstrom_from_the_semiconductors": 38, "structure_from_the_learned_potential": {"lattice_angstrom": [[-6.409, 4.532, 0.0], [-3.205, -9.064, 0.0], [3.245, 2.485, 35.416]], "species": ["Cd", "Cd", "Cd", "Cd", "Cd", "Cd", "Cd", "Cd", "Cd", "Cd", "Cd", "Cd", "Cd", "Cd", "Cd", "Cd", "P", "P", "P", "B", "P", "P", "B", "B", "B", "B", "P", "P", "P", "P", "B", "P", "B", "B", "B", "B", "B", "P", "B", "P", "B", "P", "B", "P", "B", "P", "B", "P", "B", "P", "B", "P", "B", "P", "B", "P", "B", "P", "B", "P", "B", "P", "B", "P", "B", "P", "B", "P", "B", "P", "B", "P", "B", "P", "B", "P", "B", "P", "B", "P", "B", "P", "B", "P", "B", "P", "B", "P", "B", "P", "B", "P", "B", "P", "B", "P", "B", "P", "B", "P", "B", "P", "B", "P", "B", "P", "B", "P", "B", "P", "B", "P", "B", "P", "B", "P", "B", "B", "B", "B", "B", "P", "P", "P", "P", "P", "B", "B", "B", "B", "B", "P", "P", "P", "P", "P", "Cd", "Cd", "Cd", "Cd", "Cd", "Cd", "Cd", "Cd", "Cd", "Cd", "Cd", "Cd", "Cd", "Cd", "Cd", "Cd", "Cd", "Cd", "Cd", "Cd", "Cd", "Cd", "Cd", "Cd", "Cd", "Cd", "Cd", "Cd", "Cd", "Cd", "Cd", "Cd", "Cd", "Cd", "Cd"], "cartesian_positions_angstrom": [[-3.516, -7.82, -13.64], [-6.497, -6.78, -13.437], [-7.7, -1.432, -14.209], [-5.508, 0.407, -13.555], [-4.134, -5.008, -13.299], [-1.916, -3.244, -13.182], [-7.156, -4.039, -13.087], [-2.643, -0.483, -12.922], [-4.934, -2.24, -12.825], [-6.118, 3.104, -12.561], [-4.765, -6.997, -11.128], [-8.791, -3.822, -10.529], [-6.783, 0.875, -10.543], [-3.975, 0.727, -10.52], [-3.184, -3.626, -10.482], [-6.003, -3.61, -10.429], [-6.386, 3.382, -8.874], [-3.212, -1.133, -8.87], [-6.422, -1.133, -8.863], [-1.604, -2.222, -8.813], [-3.187, -5.632, -8.808], [-6.408, -5.64, -8.812], [-8.018, -2.226, -8.783], [-4.792, 2.292, -8.776], [-4.806, -2.228, -8.764], [-4.795, -6.692, -8.751], [-1.596, 1.118, -7.272], [-1.596, -3.38, -7.238], [-4.798, 1.124, -7.235], [-8.013, -3.394, -7.232], [-3.198, -9.072, -7.23], [-4.807, -3.391, -7.214], [-3.199, -0.008, -7.225], [-6.41, 0.004, -7.22], [-3.194, -4.508, -7.192], [-6.412, -4.515, -7.189], [-4.805, -2.258, -5.605], [-6.41, -5.666, -5.611], [-4.805, 2.261, -5.613], [-6.411, -1.127, -5.616], [-1.596, -2.261, -5.61], [-3.204, -5.661, -5.61], [-4.806, -6.804, -5.627], [-3.198, -1.128, -5.614], [-8.013, -2.264, -5.61], [-6.406, 3.403, -5.618], [-3.205, 0.0, -4.006], [-4.807, -3.399, -4.006], [-6.409, -4.532, -4.006], [-4.807, 1.133, -4.006], [0.0, 0.0, -4.006], [-1.602, -3.399, -4.006], [-3.205, -4.532, -4.006], [-1.602, 1.133, -4.006], [-6.409, 0.0, -4.006], [-8.012, -3.399, -4.006], [-4.807, -6.798, -2.403], [-3.205, -1.133, -2.403], [-4.807, -2.266, -2.403], [-6.409, -5.665, -2.403], [-8.012, -2.266, -2.403], [-6.409, 3.399, -2.403], [-1.602, -2.266, -2.403], [-3.205, -5.665, -2.403], [-4.807, 2.266, -2.403], [-6.409, -1.133, -2.403], [-3.205, -4.532, -0.801], [-1.602, 1.133, -0.801], [-3.205, 0.0, -0.801], [-4.807, -3.399, -0.801], [-6.409, 0.0, -0.801], [-8.012, -3.399, -0.801], [0.0, 0.0, -0.801], [-1.602, -3.399, -0.801], [-6.409, -4.532, -0.801], [-4.807, 1.133, -0.801], [-1.602, -2.266, 0.801], [-3.205, -5.665, 0.801], [-4.807, -6.798, 0.801], [-3.205, -1.133, 0.801], [-4.807, 2.266, 0.801], [-6.409, -1.133, 0.801], [-8.012, -2.266, 0.801], [-6.409, 3.399, 0.801], [-4.807, -2.266, 0.801], [-6.409, -5.665, 0.801], [0.0, 0.0, 2.403], [-1.602, -3.399, 2.403], [-3.205, -4.532, 2.403], [-1.602, 1.133, 2.403], [-6.409, -4.532, 2.403], [-4.807, 1.133, 2.403], [-6.409, 0.0, 2.403], [-8.012, -3.399, 2.403], [-3.205, 0.0, 2.403], [-4.807, -3.399, 2.403], [-8.012, -2.266, 4.006], [-6.409, 3.399, 4.006], [-1.602, -2.266, 4.006], [-3.205, -5.665, 4.006], [-4.807, -2.266, 4.006], [-6.409, -5.665, 4.006], [-4.807, 2.266, 4.006], [-6.409, -1.133, 4.006], [-4.807, -6.798, 4.006], [-3.205, -1.133, 4.006], [-6.414, -0.004, 5.614], [-8.017, -3.393, 5.62], [-0.003, -0.002, 5.61], [-1.605, -3.398, 5.612], [-3.208, -0.004, 5.613], [-4.809, -3.395, 5.622], [-6.414, -4.528, 5.611], [-4.81, 1.13, 5.611], [-3.207, -4.531, 5.614], [-1.604, 1.136, 5.611], [-4.806, -6.782, 7.199], [-8.018, -2.26, 7.229], [-4.808, 2.267, 7.206], [-1.606, -2.271, 7.209], [-4.815, -2.275, 7.238], [-6.416, -5.663, 7.227], [-6.416, 3.395, 7.225], [-3.211, -5.654, 7.244], [-6.413, -1.137, 7.244], [-3.214, -1.142, 7.24], [-3.186, 0.08, 8.742], [-3.211, -9.022, 8.766], [-6.41, -4.497, 8.776], [-3.206, -4.492, 8.808], [-6.399, 0.054, 8.77], [-4.802, -7.908, 8.823], [-8.017, -3.406, 8.858], [-4.807, 1.133, 8.84], [-4.818, -3.4, 8.895], [-1.604, -3.418, 8.838], [-2.03, -1.379, 10.354], [-5.443, 3.141, 10.45], [-2.549, -6.008, 10.534], [-5.714, -1.489, 10.502], [-5.617, -5.997, 10.483], [-3.451, 0.159, 12.254], [-7.732, -3.428, 12.539], [-5.013, -4.399, 13.433], [-6.399, 0.89, 12.389], [-0.428, -0.838, 13.109], [-4.302, -7.174, 12.882], [-2.087, -5.311, 13.6], [-7.235, -6.24, 13.141], [-2.812, -2.62, 12.951], [-5.551, -1.625, 13.572], [-1.192, -2.843, 15.549], [-4.65, 0.784, 15.256], [-1.718, -0.046, 15.685], [-6.843, -0.955, 16.347], [-3.948, -1.895, 16.259], [-2.574, -7.381, 15.657], [-6.288, -3.725, 16.716], [-3.38, -4.662, 16.575], [-8.56, -5.578, 16.352], [-5.663, -6.366, 15.795], [-6.215, 1.329, 18.309], [-3.128, 0.286, 18.345], [-0.359, -0.586, 19.557], [-5.41, -1.429, 19.121], [-2.606, -2.334, 19.474], [-7.69, -3.321, 19.754], [-4.832, -4.268, 19.505], [-1.901, -5.116, 19.201], [-7.034, -6.058, 18.985], [-4.03, -7.011, 18.526]]}, "structure_relaxed_in_r2scan": {"lattice_angstrom": [[-6.409, 4.532, 0.0], [-3.205, -9.064, 0.0], [3.225, 2.457, 35.475]], "species": ["Cd", "Cd", "Cd", "Cd", "Cd", "Cd", "Cd", "Cd", "Cd", "Cd", "Cd", "Cd", "Cd", "Cd", "Cd", "Cd", "P", "P", "P", "B", "P", "P", "B", "B", "B", "B", "P", "P", "P", "P", "B", "P", "B", "B", "B", "B", "B", "P", "B", "P", "B", "P", "B", "P", "B", "P", "B", "P", "B", "P", "B", "P", "B", "P", "B", "P", "B", "P", "B", "P", "B", "P", "B", "P", "B", "P", "B", "P", "B", "P", "B", "P", "B", "P", "B", "P", "B", "P", "B", "P", "B", "P", "B", "P", "B", "P", "B", "P", "B", "P", "B", "P", "B", "P", "B", "P", "B", "P", "B", "P", "B", "P", "B", "P", "B", "P", "B", "P", "B", "P", "B", "P", "B", "P", "B", "P", "B", "B", "B", "B", "B", "P", "P", "P", "P", "P", "B", "B", "B", "B", "B", "P", "P", "P", "P", "P", "Cd", "Cd", "Cd", "Cd", "Cd", "Cd", "Cd", "Cd", "Cd", "Cd", "Cd", "Cd", "Cd", "Cd", "Cd", "Cd", "Cd", "Cd", "Cd", "Cd", "Cd", "Cd", "Cd", "Cd", "Cd", "Cd", "Cd", "Cd", "Cd", "Cd", "Cd", "Cd", "Cd", "Cd", "Cd"], "cartesian_positions_angstrom": [[-3.542, -7.841, -13.669], [-6.5, -6.774, -13.377], [-7.726, -1.418, -14.226], [-5.512, 0.389, -13.581], [-4.131, -5.0, -13.302], [-1.893, -3.256, -13.148], [-7.173, -4.018, -13.076], [-2.654, -0.497, -12.874], [-4.94, -2.226, -12.767], [-6.112, 3.09, -12.515], [-4.762, -6.937, -11.112], [-8.826, -3.819, -10.491], [-6.769, 0.878, -10.517], [-3.963, 0.737, -10.504], [-3.189, -3.64, -10.463], [-6.019, -3.62, -10.415], [-6.392, 3.389, -8.855], [-3.218, -1.134, -8.853], [-6.42, -1.133, -8.846], [-1.609, -2.219, -8.815], [-3.189, -5.644, -8.793], [-6.41, -5.66, -8.806], [-8.016, -2.224, -8.778], [-4.799, 2.282, -8.791], [-4.81, -2.226, -8.758], [-4.793, -6.705, -8.754], [-1.596, 1.118, -7.256], [-1.598, -3.381, -7.231], [-4.801, 1.125, -7.228], [-8.015, -3.398, -7.22], [-3.204, -9.07, -7.217], [-4.811, -3.402, -7.208], [-3.204, 0.0, -7.216], [-6.414, 0.011, -7.211], [-3.197, -4.508, -7.184], [-6.418, -4.52, -7.187], [-4.81, -2.256, -5.606], [-6.41, -5.671, -5.61], [-4.809, 2.265, -5.611], [-6.412, -1.128, -5.615], [-1.601, -2.256, -5.609], [-3.202, -5.662, -5.608], [-4.807, -6.8, -5.625], [-3.202, -1.131, -5.615], [-8.014, -2.26, -5.607], [-6.407, 3.4, -5.613], [-3.205, 0.0, -4.006], [-4.807, -3.399, -4.006], [-6.409, -4.532, -4.006], [-4.807, 1.133, -4.006], [0.0, 0.0, -4.006], [-1.602, -3.399, -4.006], [-3.205, -4.532, -4.006], [-1.602, 1.133, -4.006], [-6.409, 0.0, -4.006], [-8.012, -3.399, -4.006], [-4.807, -6.798, -2.403], [-3.205, -1.133, -2.403], [-4.807, -2.266, -2.403], [-6.409, -5.665, -2.403], [-8.012, -2.266, -2.403], [-6.409, 3.399, -2.403], [-1.602, -2.266, -2.403], [-3.205, -5.665, -2.403], [-4.807, 2.266, -2.403], [-6.409, -1.133, -2.403], [-3.205, -4.532, -0.801], [-1.602, 1.133, -0.801], [-3.205, 0.0, -0.801], [-4.807, -3.399, -0.801], [-6.409, 0.0, -0.801], [-8.012, -3.399, -0.801], [0.0, 0.0, -0.801], [-1.602, -3.399, -0.801], [-6.409, -4.532, -0.801], [-4.807, 1.133, -0.801], [-1.602, -2.266, 0.801], [-3.205, -5.665, 0.801], [-4.807, -6.798, 0.801], [-3.205, -1.133, 0.801], [-4.807, 2.266, 0.801], [-6.409, -1.133, 0.801], [-8.012, -2.266, 0.801], [-6.409, 3.399, 0.801], [-4.807, -2.266, 0.801], [-6.409, -5.665, 0.801], [0.0, 0.0, 2.403], [-1.602, -3.399, 2.403], [-3.205, -4.532, 2.403], [-1.602, 1.133, 2.403], [-6.409, -4.532, 2.403], [-4.807, 1.133, 2.403], [-6.409, 0.0, 2.403], [-8.012, -3.399, 2.403], [-3.205, 0.0, 2.403], [-4.807, -3.399, 2.403], [-8.012, -2.266, 4.006], [-6.409, 3.399, 4.006], [-1.602, -2.266, 4.006], [-3.205, -5.665, 4.006], [-4.807, -2.266, 4.006], [-6.409, -5.665, 4.006], [-4.807, 2.266, 4.006], [-6.409, -1.133, 4.006], [-4.807, -6.798, 4.006], [-3.205, -1.133, 4.006], [-6.412, 0.004, 5.609], [-8.014, -3.392, 5.62], [-0.004, 0.008, 5.608], [-1.601, -3.398, 5.605], [-3.209, 0.008, 5.612], [-4.806, -3.395, 5.619], [-6.414, -4.52, 5.609], [-4.808, 1.134, 5.61], [-3.206, -4.524, 5.61], [-1.602, 1.139, 5.613], [-4.804, -6.771, 7.195], [-8.016, -2.251, 7.222], [-4.805, 2.289, 7.187], [-1.604, -2.26, 7.191], [-4.811, -2.267, 7.223], [-6.411, -5.656, 7.224], [-6.414, 3.405, 7.22], [-3.204, -5.649, 7.23], [-6.409, -1.137, 7.23], [-3.208, -1.142, 7.231], [-3.192, 0.086, 8.748], [-3.21, -9.017, 8.783], [-6.413, -4.487, 8.792], [-3.203, -4.492, 8.807], [-6.395, 0.072, 8.753], [-4.806, -7.907, 8.812], [-8.02, -3.395, 8.853], [-4.805, 1.145, 8.808], [-4.814, -3.407, 8.868], [-1.609, -3.416, 8.803], [-1.996, -1.42, 10.34], [-5.399, 3.145, 10.431], [-2.512, -5.989, 10.52], [-5.542, -1.441, 10.437], [-5.6, -6.004, 10.484], [-3.448, 0.163, 12.153], [-7.752, -3.47, 12.653], [-4.999, -4.409, 13.47], [-6.461, 0.827, 12.16], [-0.439, -0.876, 13.004], [-4.309, -7.179, 12.91], [-2.08, -5.332, 13.541], [-7.236, -6.264, 13.127], [-2.793, -2.613, 13.016], [-5.544, -1.624, 13.482], [-1.207, -2.871, 15.591], [-4.646, 0.744, 15.157], [-1.712, -0.057, 15.592], [-6.816, -1.003, 16.279], [-3.962, -1.894, 16.33], [-2.591, -7.384, 15.724], [-6.3, -3.753, 16.876], [-3.399, -4.68, 16.586], [-8.556, -5.624, 16.299], [-5.678, -6.369, 15.808], [-6.19, 1.324, 18.302], [-3.084, 0.275, 18.348], [-0.358, -0.595, 19.629], [-5.384, -1.427, 19.152], [-2.593, -2.357, 19.542], [-7.721, -3.32, 19.864], [-4.836, -4.279, 19.655], [-1.891, -5.118, 19.174], [-7.041, -6.068, 18.989], [-4.032, -7.0, 18.578]]}}], "notes_on_the_results": {"notes": ["in cell 2 the thin contact has sheared, changed its structure or lost its order, as most atoms in its middle have left its crystal's sites, and the interface energy includes what that gained"]}, "run_times": ["structure search with the learned potential PET-MAD, 2 runs (171 to 190 atoms): 755 to 1,101 s each on 16 vCPUs (AMD EPYC).", "r²SCAN relaxation in our DFT code, 2 runs (171 to 190 atoms): 171 to 591 s each on 16 vCPUs (AMD EPYC, Intel Xeon).", "r²SCAN single point in our DFT code (190 atoms): 1,630 s on 16 vCPUs (Intel Xeon).", "r²SCAN single point in our DFT code (171 atoms): 172 s on 16 vCPUs (Intel Xeon)."]}